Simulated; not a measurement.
{"formula": "Cs3RbCd2Pb2", "space_group": "Pm", "property": "electric field gradients and quadrupole couplings", "method": {"name": "r²SCAN", "program": "dft", "known_error": "In our tests on 74 crystals, 83 quadrupole couplings of various elements lay typically 10% from the measured ones, and within 25% four times in five, though small ones can be far off."}, "notes": ["The gradients are for atoms at rest. Vzz is the tensor's principal value of largest size. A coupling is the size of eQVzz/h, for the isotope's tabulated quadrupole moment Q (Stone, IAEA, INDC(NDS)-0833, 2021). A site's number counts its element's sites in the structure's order.", "Spin–orbit coupling is left out, which can move the gradients at and beside Pb. In our tests it moved some heavy elements' by next to nothing, and Bi's in Bi₂Se₃ by over half.", "We haven't compared a gradient at Pb1 and Pb2 with measurement, so the known error doesn't cover it.", "The remaining notes are on the crystal's structure and ground state.", "Without spin–orbit coupling, the gap in r²SCAN of a compound of Pb, Bi or Po can be far wider than the real one, as it is in PbTe and Bi₂Te₃."], "structure": {"cell": {"a": 7.313, "b": 7.031, "c": 7.633, "beta": 107.31}, "sites": [["Cs", "1a", 0, 0, 0], ["Cs", "1a", 0.3471, 0, 0.6719], ["Cs", "1b", 0.0613, 0.5, 0.3555], ["Rb", "1b", 0.7202, 0.5, 0.6876], ["Cd", "2c", 0.5298, 0.2488, 0.184], ["Pb", "1a", 0.7806, 0, 0.4389], ["Pb", "1b", 0.2955, 0.5, 0.9181]], "relaxed_in": "r²SCAN", "starting_structure": "a calculated one from the Open Quantum Materials Database"}, "values": {"sites": {"Cs1": {"Vzz_1e21_V_per_m2": -4.58, "asymmetry": 0.05, "isotope": "133Cs", "quadrupole_coupling_size_MHz": 0.38, "highest_NQR_line_MHz": 0.081}, "Cs2": {"Vzz_1e21_V_per_m2": -3.18, "asymmetry": 0.76, "isotope": "133Cs", "quadrupole_coupling_size_MHz": 0.264, "highest_NQR_line_MHz": 0.053}, "Cs3": {"Vzz_1e21_V_per_m2": -4.16, "asymmetry": 0.01, "isotope": "133Cs", "quadrupole_coupling_size_MHz": 0.345, "highest_NQR_line_MHz": 0.074}, "Rb": {"Vzz_1e21_V_per_m2": -1.67, "asymmetry": 0.63, "Vzz_axis": "towards a neighbouring Pb", "isotope": "87Rb", "quadrupole_coupling_size_MHz": 5.39, "highest_NQR_line_MHz": 2.87}, "Cd": {"Vzz_1e21_V_per_m2": -22.6, "asymmetry": 0.31}, "Pb1": {"Vzz_1e21_V_per_m2": -16.1, "asymmetry": 0.74}, "Pb2": {"Vzz_1e21_V_per_m2": 13.4, "asymmetry": 0.69}}}, "ground_state": {"method": "r²SCAN", "program": "dft", "energy_above_hull_meV_per_atom": 2, "magnetic_order": "none"}, "run_times": {"this_property": ["r²SCAN single point with electric field gradients (8 atoms, 120 k-points): 54 s on 4 vCPUs (Intel Xeon)."]}}